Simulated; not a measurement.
{"formula": "BaVO2(AsO4)", "space_group": "P2_1/c", "property": "surface energy and band edges", "of": {"face": "(0 0 1)", "termination": "O, with BaV at 0.57 Å beneath it as cut"}, "method": {"name": "r²SCAN on a slab, with HSE06 for the band edges that are marked so", "program": "dft", "known_error": "In our tests on ten faces, ionisation energies were on average 0.4 eV off in HSE06 and 0.8 in r²SCAN, and up to 1.1 and 1.7 too low (MgO), and seven faces' affinities 0.3 and 0.4 eV off on average, and up to 0.9 and 1.2; the surface energy is untested."}, "notes": ["The band edges are the crystal's own, and leave out the face's states in the gap.", "The cut breaks 10.2 Ba–O (2.63 to 3.12 Å) and 6.8 V–O (1.95 to 2.23 Å) bonds per nm², for the two new faces together.", "The slab is bare and stoichiometric. A learned potential (PET-OMat) chose its cut and starting positions, from which r²SCAN relaxed it, with its middle held. A reconstruction may have been missed.", "The remaining notes are on the crystal's structure and ground state.", "In our tests on thirteen oxides of pentavalent V, the gap in r²SCAN was from 13% narrower than the measured one to 30% wider, and more often wider."], "structure": {"cell": {"a": 5.743, "b": 10.223, "c": 8.913, "beta": 90.78}, "sites": [["Ba", "4e", 0.1443, 0.1947, 0.0869], ["V", "4e", 0.3465, 0.5908, 0.0862], ["As", "4e", 0.3461, 0.6148, 0.7198], ["O", "4e", 0.1037, 0.6381, 0.1602], ["O", "4e", 0.1063, 0.5786, 0.6229], ["O", "4e", 0.2857, 0.6761, 0.8941], ["O", "4e", 0.3092, 0.0621, 0.5225], ["O", "4e", 0.4759, 0.2273, 0.8586], ["O", "4e", 0.4876, 0.0326, 0.2345]], "relaxed_in": "r²SCAN", "starting_structure": "a calculated one from the Materials Project", "slab": {"atoms": 108, "thickness_A": 26.7, "surface_cell": {"a": 5.74, "b": 10.22, "gamma": 90.0}}}, "values": {"surface_energy_J_per_m2": 0.59, "ionisation_energy_eV": 7.53, "electron_affinity_eV": 4.49, "ionisation_energy_hse06_eV": 8.31, "electron_affinity_hse06_eV": 4.02, "gap_at_face_eV": 2.82, "filled_surface_states_above_valence_top_eV": 0.21, "tensile_surface_stress_averaged_over_directions_N_per_m": 0.6, "outer_atoms_move_out_from_slab_middle_A": {"O": 0.41}}, "ground_state": {"method": "r²SCAN", "program": "dft", "energy_above_hull_meV_per_atom": 0, "magnetic_order": "none"}, "run_times": {"this_property": ["The learned potential PET-OMat, first guess at the structure, which DFT may not use (36 atoms): 13 s on 4 vCPUs (AMD EPYC).", "The learned potential PET-OMat, screening and relaxations of candidate slabs, 5 runs: from 1.8 min (at most 128 atoms, 1 face) to 15 min (at most 128 atoms, 13 faces) on 16 vCPUs (AMD EPYC), summing to 28 min.", "r²SCAN relaxation in a fixed cell, 6 runs (6 k-points, cell with vacuum): from 53 s to 2.0 min (both of those: 108 atoms, 7 steps) on 16 vCPUs, summing to 8.1 min.", "r²SCAN single point, 11 runs: from 15 s (36 atoms, 32 k-points) to 2.6 min (108 atoms, 12 k-points, cell with vacuum) on 16 vCPUs (Intel Xeon), summing to 9.7 min.", "r²SCAN single point (36 atoms, 24 k-points): 41 s on 4 vCPUs (Intel Xeon).", "r²SCAN single point with band energies, 3 runs (108 atoms, cell with vacuum): from 2.3 min to 3.6 min (both of those: 8 k-points, bands at 22 k-points) on 16 vCPUs (Intel Xeon), summing to 9.2 min.", "r²SCAN single point with band energies, 2 runs (36 atoms, 12 k-points, bands at 1 k-point): 32 to 35 s each on 4 vCPUs (Intel Xeon).", "HSE06 single point with band energies (36 atoms, 12 k-points, bands at 3 k-points): 71 s on 16 vCPUs (Intel Xeon).", "HSE06 single point, 3 runs (72 atoms, cell with vacuum): from 2.4 min (6 k-points) to 2.8 min (3 k-points) on 16 vCPUs (Intel Xeon), summing to 7.8 min.", "Together these used 17 vCPU-hours.", "These runs were for 3 cuts of its faces together."]}}